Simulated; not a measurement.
{"series": "Permittivity and gap: rutile TiO₂ with 1 M for Ti in 8 formula units, as a (110) film clamped to the lattice of MoO₂", "what_changes": "M", "about": "These values are gathered from the members' own records, and the series may have further members that aren't given here. A pair of members is compared in the methods that have both. The methods disagree on it if two put it in opposite orders, each by more than any stated margin, and it's otherwise too close to tell if one is within that margin. Signs are counted likewise. A percentage is null where the mean size is within the margin. Agreement between methods doesn't show that they're right.", "quantities": [{"quantity": "1000 over the static permittivity normal to the film", "methods_and_checks": ["DFT in VASP at 0 K, in small ordered cells, from structures that the learned potential PET-MAD proposed. Each functional has its own relaxations. A ferroelectric cell's permittivity is that of one frozen domain. So a dopant or strain that makes it more polar can lower it here, and yet raise it at room temperature, by bringing the Curie point nearer. No such permittivity has a check against measurements. Of the checks against measurements that bear on such cells, r²SCAN+rVV10 passed 1 and missed 4, as the members' records say. It missed the check of changes with doping and alloying. A doped cell is one arrangement in one shape of cell, either of which can decide the sign of a change. Undoped rutile TiO₂ is much too soft here. Its permittivity in r²SCAN+rVV10 is about 270 along a and 440 along c, against a measured 90 and 167 at room temperature, and 115 and 251 at 4 K (Samara and Peercy). So it probably turns polar too readily with strain or dopants. In PBEsol even the stress-free crystal distorts, by its vibration at (½, ½, ¼), which the real one doesn't."], "members": [{"member": "Ge", "note": "By formal charges, its ions' shifts give a polarisation in µC/cm² of 0.8 in r²SCAN+rVV10, 1.3 in PBEsol and 1.5 in the LDA. Its own record lists a doubt.", "r²SCAN+rVV10": 17.0, "PBEsol": 14.0, "LDA": 18.3}, {"member": "Hf", "note": "By formal charges, its ions' shifts give a polarisation in µC/cm² of 5.9 in r²SCAN+rVV10, 5.8 in PBEsol and 5.3 in the LDA. Its own record lists a doubt.", "r²SCAN+rVV10": 13.7, "PBEsol": 11.1, "LDA": 14.9}, {"member": "Si", "note": "By formal charges, its ions' shifts give a polarisation in µC/cm² of 3.1 in r²SCAN+rVV10, 2.5 in PBEsol and 2.3 in the LDA. Its own record lists a doubt.", "r²SCAN+rVV10": 14.8, "PBEsol": 11.7, "LDA": 16.4}, {"member": "Sn", "note": "By formal charges, its ions' shifts give a polarisation in µC/cm² of 6.9 in r²SCAN+rVV10, 7 in PBEsol and 6.4 in the LDA. Its own record lists a doubt.", "r²SCAN+rVV10": 13.6, "PBEsol": 10.2, "LDA": 14.4}, {"member": "Zr", "note": "By formal charges, its ions' shifts give a polarisation in µC/cm² of 5.3 in r²SCAN+rVV10, 5.2 in PBEsol and 4.7 in the LDA. Its own record lists a doubt.", "r²SCAN+rVV10": 13.3, "PBEsol": 10.8, "LDA": 14.5}], "agreement": {"margin": 0.4, "all methods": {"on_each_member's_sign": {"agree": 5, "disagree": 0}, "on_each_pair's_order": {"agree": 7, "disagree": 0, "too_close_to_tell": 3}}, "PBEsol against r²SCAN+rVV10": {"on_each_member's_sign": {"agree": 5, "disagree": 0}, "on_each_pair's_order": {"agree": 7, "disagree": 0, "too_close_to_tell": 3}, "mean_difference": -2.92, "mean_absolute_difference_as_percent_of_the_mean_size": 20.2, "mean_absolute_difference_in_changes_between_members_as_percent_of_their_mean_size": 26.7}, "LDA against r²SCAN+rVV10": {"on_each_member's_sign": {"agree": 5, "disagree": 0}, "on_each_pair's_order": {"agree": 7, "disagree": 0, "too_close_to_tell": 3}, "mean_difference": 1.22, "mean_absolute_difference_as_percent_of_the_mean_size": 8.4, "mean_absolute_difference_in_changes_between_members_as_percent_of_their_mean_size": 19.8}}}, {"quantity": "1000 over the mean static permittivity", "methods_and_checks": ["DFT in VASP at 0 K, in small ordered cells, from structures that the learned potential PET-MAD proposed. Each functional has its own relaxations. A ferroelectric cell's permittivity is that of one frozen domain. So a dopant or strain that makes it more polar can lower it here, and yet raise it at room temperature, by bringing the Curie point nearer. No such permittivity has a check against measurements. Of the checks against measurements that bear on such cells, r²SCAN+rVV10 passed 1 and missed 4, as the members' records say. It missed the check of changes with doping and alloying. A doped cell is one arrangement in one shape of cell, either of which can decide the sign of a change. Undoped rutile TiO₂ is much too soft here. Its permittivity in r²SCAN+rVV10 is about 270 along a and 440 along c, against a measured 90 and 167 at room temperature, and 115 and 251 at 4 K (Samara and Peercy). So it probably turns polar too readily with strain or dopants. In PBEsol even the stress-free crystal distorts, by its vibration at (½, ½, ¼), which the real one doesn't."], "members": [{"member": "Ge", "note": "By formal charges, its ions' shifts give a polarisation in µC/cm² of 0.8 in r²SCAN+rVV10, 1.3 in PBEsol and 1.5 in the LDA. Its own record lists a doubt.", "r²SCAN+rVV10": 18.0, "PBEsol": 15.7, "LDA": 17.7}, {"member": "Hf", "note": "By formal charges, its ions' shifts give a polarisation in µC/cm² of 5.9 in r²SCAN+rVV10, 5.8 in PBEsol and 5.3 in the LDA. Its own record lists a doubt.", "r²SCAN+rVV10": 17.0, "PBEsol": 14.7, "LDA": 17.0}, {"member": "Si", "note": "By formal charges, its ions' shifts give a polarisation in µC/cm² of 3.1 in r²SCAN+rVV10, 2.5 in PBEsol and 2.3 in the LDA. Its own record lists a doubt.", "r²SCAN+rVV10": 17.3, "PBEsol": 15.0, "LDA": 17.8}, {"member": "Sn", "note": "By formal charges, its ions' shifts give a polarisation in µC/cm² of 6.9 in r²SCAN+rVV10, 7 in PBEsol and 6.4 in the LDA. Its own record lists a doubt.", "r²SCAN+rVV10": 17.8, "PBEsol": 14.9, "LDA": 17.6}, {"member": "Zr", "note": "By formal charges, its ions' shifts give a polarisation in µC/cm² of 5.3 in r²SCAN+rVV10, 5.2 in PBEsol and 4.7 in the LDA. Its own record lists a doubt.", "r²SCAN+rVV10": 16.7, "PBEsol": 14.6, "LDA": 17.1}], "agreement": {"margin": 0.4, "all methods": {"on_each_member's_sign": {"agree": 5, "disagree": 0}, "on_each_pair's_order": {"agree": 2, "disagree": 0, "too_close_to_tell": 8}}, "PBEsol against r²SCAN+rVV10": {"on_each_member's_sign": {"agree": 5, "disagree": 0}, "on_each_pair's_order": {"agree": 3, "disagree": 0, "too_close_to_tell": 7}, "mean_difference": -2.38, "mean_absolute_difference_as_percent_of_the_mean_size": 13.7, "mean_absolute_difference_in_changes_between_members_as_percent_of_their_mean_size": 47.1}, "LDA against r²SCAN+rVV10": {"on_each_member's_sign": {"agree": 5, "disagree": 0}, "on_each_pair's_order": {"agree": 5, "disagree": 0, "too_close_to_tell": 5}, "mean_difference": 0.08, "mean_absolute_difference_as_percent_of_the_mean_size": 1.6, "mean_absolute_difference_in_changes_between_members_as_percent_of_their_mean_size": 64.7}}}, {"quantity": "the permittivity between fields of ±1 MV/cm normal to the film", "methods_and_checks": ["DFT in VASP at 0 K, in small ordered cells, from structures that the learned potential PET-MAD proposed. Each functional has its own relaxations. Of the checks against measurements that bear on such cells, r²SCAN+rVV10 passed none and missed 1, as the members' records say. A doped cell is one arrangement in one shape of cell, either of which can decide the sign of a change."], "members": [{"member": "Ge", "note": "Its own record lists a doubt.", "r²SCAN+rVV10": 58.2, "PBEsol": 70.0, "LDA": 54.1}, {"member": "Hf", "note": "Its own record lists a doubt.", "r²SCAN+rVV10": 71.6, "PBEsol": 86.3, "LDA": 66.0}, {"member": "Si", "note": "Its own record lists a doubt.", "r²SCAN+rVV10": 66.6, "PBEsol": 82.6, "LDA": 60.2}, {"member": "Sn", "note": "Its own record lists a doubt.", "r²SCAN+rVV10": 71.6, "PBEsol": 89.8, "LDA": 67.9}, {"member": "Zr", "note": "Its own record lists a doubt.", "r²SCAN+rVV10": 73.9, "PBEsol": 88.2, "LDA": 67.6}], "agreement": {"margin": 2.0, "all methods": {"on_each_member's_sign": {"agree": 5, "disagree": 0}, "on_each_pair's_order": {"agree": 7, "disagree": 0, "too_close_to_tell": 3}}, "PBEsol against r²SCAN+rVV10": {"on_each_member's_sign": {"agree": 5, "disagree": 0}, "on_each_pair's_order": {"agree": 7, "disagree": 0, "too_close_to_tell": 3}, "mean_difference": 15.0, "mean_absolute_difference_as_percent_of_the_mean_size": 21.9, "mean_absolute_difference_in_changes_between_members_as_percent_of_their_mean_size": 39.8}, "LDA against r²SCAN+rVV10": {"on_each_member's_sign": {"agree": 5, "disagree": 0}, "on_each_pair's_order": {"agree": 7, "disagree": 0, "too_close_to_tell": 3}, "mean_difference": -5.22, "mean_absolute_difference_as_percent_of_the_mean_size": 7.6, "mean_absolute_difference_in_changes_between_members_as_percent_of_their_mean_size": 20.9}}}, {"quantity": "the gap, in eV", "methods_and_checks": ["DFT in VASP at 0 K, in small ordered cells, from structures that the learned potential PET-MAD proposed. Each functional has its own relaxations, but for the hybrids and any G₀W₀, which are on the r²SCAN+rVV10 structures. Of the checks against measurements that bear on such cells, HSE06 passed 1 and missed none, as the members' records say. A doped cell is one arrangement in one shape of cell, either of which can decide the sign of a change."], "members": [{"member": "Ge", "note": "Its own record lists a doubt.", "r²SCAN+rVV10": 2.49, "PBEsol": 2.07, "LDA": 2.02, "HSE06": 3.71, "dielectric-dependent hybrid": 3.51}, {"member": "Hf", "note": "Its own record lists a doubt.", "r²SCAN+rVV10": 2.53, "PBEsol": 2.15, "LDA": 2.09, "HSE06": 3.7, "dielectric-dependent hybrid": 3.52}, {"member": "Si", "note": "Its own record lists a doubt.", "r²SCAN+rVV10": 2.56, "PBEsol": 2.17, "LDA": 2.13, "HSE06": 3.77, "dielectric-dependent hybrid": 3.6}, {"member": "Sn", "note": "Its own record lists a doubt.", "r²SCAN+rVV10": 2.5, "PBEsol": 2.1, "LDA": 2.05, "HSE06": 3.72, "dielectric-dependent hybrid": 3.55}, {"member": "Zr", "note": "Its own record lists a doubt.", "r²SCAN+rVV10": 2.52, "PBEsol": 2.13, "LDA": 2.08, "HSE06": 3.68, "dielectric-dependent hybrid": 3.5}], "agreement": {"margin": 0.02, "all methods": {"on_each_member's_sign": {"agree": 5, "disagree": 0}, "on_each_pair's_order": {"agree": 3, "disagree": 3, "too_close_to_tell": 4}}, "PBEsol against r²SCAN+rVV10": {"on_each_member's_sign": {"agree": 5, "disagree": 0}, "on_each_pair's_order": {"agree": 6, "disagree": 0, "too_close_to_tell": 4}, "mean_difference": -0.396, "mean_absolute_difference_as_percent_of_the_mean_size": 15.7, "mean_absolute_difference_in_changes_between_members_as_percent_of_their_mean_size": 52.9}, "LDA against r²SCAN+rVV10": {"on_each_member's_sign": {"agree": 5, "disagree": 0}, "on_each_pair's_order": {"agree": 7, "disagree": 0, "too_close_to_tell": 3}, "mean_difference": -0.446, "mean_absolute_difference_as_percent_of_the_mean_size": 17.7, "mean_absolute_difference_in_changes_between_members_as_percent_of_their_mean_size": 52.9}, "HSE06 against r²SCAN+rVV10": {"on_each_member's_sign": {"agree": 5, "disagree": 0}, "on_each_pair's_order": {"agree": 4, "disagree": 1, "too_close_to_tell": 5}, "mean_difference": 1.2, "mean_absolute_difference_as_percent_of_the_mean_size": 47.5, "mean_absolute_difference_in_changes_between_members_as_percent_of_their_mean_size": 100.0}, "dielectric-dependent hybrid against r²SCAN+rVV10": {"on_each_member's_sign": {"agree": 5, "disagree": 0}, "on_each_pair's_order": {"agree": 4, "disagree": 1, "too_close_to_tell": 5}, "mean_difference": 1.02, "mean_absolute_difference_as_percent_of_the_mean_size": 40.3, "mean_absolute_difference_in_changes_between_members_as_percent_of_their_mean_size": 111.8}}}]}